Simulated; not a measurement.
{"film": "amorphous InGaZnO₄ of low density (5.24 g/cm³)", "defect": "an oxygen vacancy", "method": "Plane-wave PAW DFT in VASP 6.6.1, with the potentials In_d, Ga_d_GW, Zn, O and H, at 450 eV, in a periodic amorphous cell of about 72 metal atoms, made self-consistent at the one k-point (¼, ¼, ¼). Each run begins with a rough one in PBEsol, which in a charged cell gives a BRMIX warning, as it starts from neutral atoms. Every run is a single point at a structure that r²SCAN relaxed in our DFT code, in a cell that a learned potential had quenched. A defect's structure is a minimum from a search about one site. It needn't be the lowest there, nor its charge the stable one. The cell has one defect for about 100 O, and a uniform background cancels any charge. Its O are matched to the perfect film's by the least movement, which also names any vacant site, and a distance from the defect is from the nearest of that site and its H. r²SCAN and LAK are meta-GGAs, and HSE06 is a screened hybrid. A shift is a core electron's binding energy, as XPS sees it, less its element's mean in the perfect cell. An initial-state shift has no hole, and is that of the depth of r²SCAN's 1s level, for the metals too. A shift with the hole comes from the cost in total energy of taking an electron from one atom's O 1s, In 3d, Ga 2p or Zn 2p shell and out of the cell, while the valence electrons relax, without spin, and the atoms and the other core electrons are held. That cost less the 1s level's depth is set against its mean over eight O, or two atoms of that metal, drawn at random from the perfect cell, and the difference is added to the initial-state shift. A defect's cell is aligned with the perfect one on the levels of the half of the atoms that lie furthest from the defect. The atoms described are any hydroxyl's O, the nearest metal to any H on metal and, where electrons are trapped, the nearby metal or pair of metals whose spheres gain most s electrons in r²SCAN. Beside an H, those must also match the metals that hold the electrons in our DFT code. If that leaves no O or no metal, the most changed one is added, which is that within 4 Å whose 1s level the defect moves most, up or down. In, Ga and Zn count as bonded to O within 2.65, 2.35 and 2.5 Å, and to H within 2.45, 2.2 and 2.25, and H to O within 1.3.", "film's_making": "The film is modelled by 8 cubic, periodic and stoichiometric cells of 168 atoms, with no surface and no hydrogen of their own. A learned potential cooled each from a melt, at 10 K/ps from 1,900 to 700 K, in a swollen box that it then released, which left it less dense, with wider voids. r²SCAN relaxed the cells to zero pressure, though a cube keeps a shear stress of about 1 GPa, and aged them: it put a vacancy (neutral, and +2) or a proton at each O, or a hydride beside each metal atom, relaxed, undid that and relaxed again, and kept any form that was over 0.04 eV lower with no O–O or metal–metal bond. A wider search can still find lower ones. A sputtered or ALD film isn't made so, and its structure may differ.", "known_errors": "An initial-state shift can have the wrong sign beside a defect: in our first 450 or so defects, r²SCAN's hole added 0.4 to 1.0 eV at a hydroxyl, and took 0.3 to 1.0 eV from a metal with trapped electrons, 0.2 ± 0.1 from a hydride's metal and 0.1 ± 0.2 from an O beside a vacancy. Beside a charged defect that was alone, with no free carriers, the shifts would be roughly 0.2 eV higher for each positive charge and lower for each negative one, which can be 100% of them, and that isn't added. The few drawn atoms leave the zero of the shifts with a hole unsure by about 0.04 eV, or 8% of a shift of 0.5 eV. In five defects' cells, a cutoff of 600 eV or four k-points moved r²SCAN's shifts by at most 0.01 eV, or 2% of their mean size. Between gases, such shifts were within about 5% of those of PySCF with all electrons, though each metal had only two or three gases. No larger cell was tried, and no second code has repeated a film.", "lab_check": "Against hydroxyls' measured O 1s shifts in eight crystalline hydroxides and oxyhydroxides, r²SCAN's were 14% (0.16 eV) off on average, mostly too small, which passes our bar of 25%. LAK's and HSE06's were 12% off. In amorphous InGaZnO₄, ZnGa₂O₄ and ZnAl₂O₄, seven separations of O 1s from a metal's line, less the same in that metal's own oxide, were 92% (0.23 eV) off in r²SCAN, which misses that bar, though the sources themselves scatter by 0.1 to 0.3 eV. The shifts of metal–metal bonds in GaSe and InSe had the right sign and were 33% too small, but are too few for a test. No shift at a vacancy or a hydride was checked.", "series": "XPS shifts: oxygen vacancies in amorphous InGaZnO₄ of low density (5.24 g/cm³)", "cell": {"name": "cell 6, site 143", "atoms_with_no_defect": "In24 Ga24 Zn24 O96", "side_Å": 13.49, "film's_density_g/cm³": 5.24}, "charge": "0", "metals_about_the_vacant_site_in_the_perfect_film": "InZn3", "atoms_within_4_Å_of_the_defect_or_described_below,_by_their_numbers_in_this_cell,_xyz_in_Å": "the vacant site: 0.00 0.00 0.00; Zn 52: -1.58 -0.13 -0.83; In 2: -0.17 1.84 0.20; Zn 48: -0.58 -1.55 1.58; Zn 64: 2.43 -0.84 0.65; O 133: -2.09 -1.61 0.35; O 93: 1.29 -1.83 1.72; O 107: 2.98 0.90 0.55; O 127: 0.39 2.71 1.98; O 89: -2.24 0.17 -2.60; O 146: -2.03 2.97 0.04; O 99: 0.32 3.42 -1.22; O 126: -1.27 -1.09 3.30; O 121: 3.34 -1.88 -0.63; O 85: 2.38 1.95 -2.46", "atoms": [{"line": "O 1s of atom 93", "is": "the most changed O within 4 Å", "neighbours_(and_how_many_O_each_metal_has)": "Ga at 1.84 Å (4 O), Zn at 1.85 Å (3 O), Zn at 1.90 Å (3 O)", "from_the_defect_Å": 2.82, "in_the_perfect_film": "Ga at 1.81 Å (4 O), Zn at 1.90 Å (4 O), Zn at 1.95 Å (4 O)", "moved_from_there_Å": 0.11, "initial-state_shift_in_r²SCAN_eV": 0.25, "of_which_the_change_from_the_perfect_film_eV": 0.74, "shift_with_the_hole_eV": {"r²SCAN": 0.4, "LAK": 0.36, "HSE06": 0.38}}, {"line": "In 3d of atom 2", "is": "a metal with a share of the trapped electrons", "neighbours": "O at 2.06, 2.18 and 2.19 Å; nearest metal Zn at 2.63 Å", "from_the_defect_Å": 1.86, "in_the_perfect_film": "O at 2.01, 2.07, 2.10, 2.21 and 2.51 Å; nearest metal Ga at 2.96 Å", "moved_from_there_Å": 0.5, "s_electrons_gained_in_r²SCAN": 0.15, "initial-state_shift_in_r²SCAN_eV": -0.09, "of_which_the_change_from_the_perfect_film_eV": 0.1, "shift_with_the_hole_eV": {"r²SCAN": -0.51, "LAK": -0.55, "HSE06": -0.57}}, {"line": "Zn 2p of atom 52", "is": "a metal with a share of the trapped electrons", "neighbours": "O at 1.91 and 1.97 Å; nearest metal In at 2.63 Å", "from_the_defect_Å": 1.79, "in_the_perfect_film": "O at 1.87, 1.92 and 1.94 Å; nearest metal Zn at 2.89 Å", "moved_from_there_Å": 0.3, "s_electrons_gained_in_r²SCAN": 0.05, "initial-state_shift_in_r²SCAN_eV": 0.98, "of_which_the_change_from_the_perfect_film_eV": 0.53, "shift_with_the_hole_eV": {"r²SCAN": 0.42, "LAK": 0.33, "HSE06": 0.41}}], "other_atoms_within_4_Å": {"columns": "the atom (and its neighbours), its distance from the defect in Å, its initial-state shift in r²SCAN, and the change in that from the perfect film, in eV", "rows": ["Zn 48 (3 O, was 4 O) 2.29 0.45 0.83", "Zn 64 (3 O, was 4 O) 2.66 0.23 0.72", "O 133 (GaZn2) 2.67 0.26 0.42", "O 107 (GaZn2, was InGaZn2) 3.16 -0.03 -0.17", "O 127 (InGaZn) 3.37 -0.67 -0.06", "O 89 (GaZn2) 3.43 -0.05 -0.10", "O 146 (InGaZn) 3.60 -0.78 -0.24", "O 99 (In2Ga) 3.65 -0.63 -0.29", "O 126 (InZn2) 3.70 -0.38 0.19", "O 121 (GaZn2) 3.89 -0.25 -0.01", "O 85 (In2Ga) 3.94 -0.03 -0.04"]}, "initial-state_shifts_in_r²SCAN_of_the_cell's_95_O": {"mean_change_from_the_perfect_film_of_the_10_within_4_Å_eV": 0.05, "greatest_eV": {"here": 1.04, "at_the_same_sites_in_the_perfect_film": 1.04}, "number_over_+0.8_eV": {"here": 4, "at_the_same_sites_in_the_perfect_film": 4}}, "mean_seconds_for_one_hole_on_16_vCPUs,_with_the_last_two_starting_from_r²SCAN's_orbitals": {"the start in PBEsol": 252, "r²SCAN": 401, "LAK": 438, "HSE06": 2303}, "run_times": ["r²SCAN ground state, with core levels and field gradients, in VASP, 2 runs (167 to 168 atoms): 711 to 827 s each on 16 vCPUs (AMD EPYC, Intel Xeon).", "single points with a core hole in r²SCAN, then LAK, then HSE06, in VASP, 3 runs (167 atoms): 3,028 to 4,021 s each on 16 vCPUs (Intel Xeon).", "LAK ground state, with core levels and field gradients, in VASP (167 atoms): 896 s on 16 vCPUs (Intel Xeon).", "HSE06 ground state, with core levels and field gradients, in VASP (167 atoms): 3,719 s on 16 vCPUs (AMD EPYC)."]}